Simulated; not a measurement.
{"formula": "CaPd2Ga2", "space_group": "I4/mmm", "property": "Bader charges", "method": {"name": "r²SCAN, with Bader's analysis of the density", "program": "our DFT code", "known_error": "In our tests on over 100 crystals, our DFT code's and VASP's mean charges of an element differed by 0.01 e in the median, and by about 0.3 e at most, in perchlorates, where our DFT code's match a calculation with all the electrons."}, "notes": ["A Bader charge is not an oxidation state: in a salt it's usually smaller, and in an alloy it also counts how the atoms share the space.", "Our own script averages the atoms' charges, and gives any maximum of the density on a bond between two like atoms of a non-metal or metalloid to those atoms.", "Electrons between the atoms, as in an electride, count as an atom's unless the density has a maximum there."], "caution": "The crystal's structure or ground state is in some doubt; see the notes after the results.", "values": {"mean_charges_e": {"Ca": 1.44, "Pd": -0.71, "Ga": -0.01}, "mean_basin_volumes_Å3": {"Ca": 14.1, "Pd": 21.4, "Ga": 18.3}}, "structure": {"cell": {"a": 4.186, "c": 10.659}, "sites": [["Ca", "2a", 0, 0, 0], ["Pd", "4d", 0, 0.5, 0.25], ["Ga", "4e", 0, 0, 0.3795]], "relaxed_in": "r²SCAN", "starting_structure": "a calculated one from the Open Quantum Materials Database"}, "ground_state": {"method": "r²SCAN", "program": "our DFT code", "energy_above_hull_meV_per_atom": 19, "magnetic_order": "none"}, "notes_on_the_results": {"notes": ["The remaining notes are on the crystal's structure and ground state.", "Another structure of this formula, one from Alexandria in space group P4/nmm, lies 7 meV per atom below the crystal."]}, "run_times": {"this_property": ["Our DFT code, r²SCAN single point with Bader charges (5 atoms, 972 k-points): 17 s on 4 vCPUs (Intel Xeon)."]}}